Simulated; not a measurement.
{"formula": "CsTlGeOS2", "space_group": "C2/m", "property": "band gap", "method": {"name": "HSE06, without phonons or spin–orbit coupling, but for the values that name the coupling", "program": "dft", "known_error": "In our tests on 56 compounds of Tl, Pb or Bi, HSE06 without spin–orbit coupling missed the measured gap by 0.5 eV on average, and was usually too wide."}, "notes": ["HSE06's band edges were sought on its k-mesh, at points where the ground state's bands lie at or near their edges, and where its own levels pointed to a narrower gap. So a place that symmetry doesn't fix is usually taken from those bands, and is only rough.", "The change that spin–orbit coupling makes to the gap is from HSE06 made self-consistent with it.", "In our tests on 16 gaps under 4 eV, HSE06 with the coupling was 0.2 eV narrower than measured on average, and it can be 1 eV narrower in an ionic crystal.", "Coordinates of k are in the reciprocal axes of the conventional cell."], "structure": {"cell": {"a": 13.205, "b": 6.696, "c": 9.911, "beta": 131.3}, "sites": [["Cs", "4i", 0.2361, 0, 0.1321], ["Tl", "4i", 0.0952, 0, 0.3733], ["Ge", "4i", 0.3955, 0, 0.8247], ["O", "4g", 0, 0.3107, 0], ["S", "4i", 0.1932, 0, 0.7301], ["S", "4i", 0.4068, 0, 0.6177]], "relaxed_in": "r²SCAN+rVV10", "starting_structure": "a calculated one from the Open Quantum Materials Database"}, "values": {"band_gap_eV": 3.45, "gap_type": "indirect", "valence_top_at": "zone-boundary point k = (0.5, 0.5, 0)", "conduction_bottom_at": "near k = (0, 0.67, 0)", "least_direct_gap_eV": 3.59, "least_direct_gap_at": "near k = (0.01, 0.56, −0.04)", "band_gap_with_spin_orbit_eV": 3.29, "least_direct_gap_with_spin_orbit_eV": 3.41}, "ground_state": {"method": "r²SCAN+rVV10", "program": "dft", "energy_above_hull_meV_per_atom": 21, "band_gap_eV": 2.9, "band_gap_with_spin_orbit_eV": 2.76, "magnetic_order": "none"}, "notes_on_the_results": {"notes": ["The remaining notes are on the crystal's structure and ground state.", "The crystal's relaxation began in space group P-1 with 12 atoms in the primitive cell, and ended within 0.03 Å of the higher symmetry of space group C2/m."]}, "run_times": {"this_property": ["HSE06 single point with band energies, 2 runs (12 atoms): 11 s (12 k-points, bands at 3 k-points) and 30 s (36 k-points, bands at 8 k-points) on 16 vCPUs (Intel Xeon).", "HSE06+SOC single point with band energies (12 atoms, 12 k-points, bands at 3 k-points): 58 s on 16 vCPUs (AMD EPYC).", "Together these used 26 vCPU-minutes."]}}